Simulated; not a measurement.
{"formula": "AgBiTe2", "space_group": "R-3m", "property": "Seebeck coefficient against doping and temperature", "of": {"carriers": "holes"}, "method": {"name": "Boltzmann equation at a constant relaxation time, on HSE06's bands with spin–orbit coupling, as our own script fitted them to its levels and r²SCAN's", "program": "The DFT code and BoltzTraP2 26.3.1", "known_error": "In our tests on five undoped semimetals at 300 K, it had the wrong sign in two, and missed the measured coefficients by 8 to 79 μV/K, while it gave another, Fe₂VAl, a false gap of about 1 eV. In later tests with the DFT code on ScAs and WSi₂, whose bands overlap by over 1 eV, it had the right signs, and missed their small coefficients by up to 7 μV/K. In our tests on 16 doped crystals with gaps under 1 eV in r²SCAN, it missed 66 measured coefficients by 20 μV/K in the median, and nine in ten by under 70."}, "notes": ["BoltzTraP2 interpolated the bands from 774 k-points that symmetry leaves distinct, and misses further points near the edges by about 2 meV.", "Each mass is that of one parabolic band with as many holes and the same conductivity or Seebeck coefficient. Those are of the holes alone, and count the undoped crystal's own among them.", "The values without an axis are for grains of all orientations side by side.", "While one sign of carrier conducts, the coefficient depends on how the relaxation time changes with energy, and not on its length. The second set of values has scattering in proportion to the density of states, which in doped crystals missed measurements by more, nearly always falling short, and sometimes had the wrong sign.", "The highest power factor is sought among the dopings of 10¹⁷ to 10²¹ per cm³ that give the coefficient the carriers' own sign, and leave the Fermi level within 0.5 eV of the gap.", "Doping only moves the Fermi level in the static crystal's bands, which is crude at 10²¹ per cm³. Phonon drag and polarons are left out, and whether the crystal can be so doped or so heated isn't calculated.", "The remaining notes are on the crystal's structure and ground state.", "r²SCAN+rVV10 puts Cu's and Ag's filled d levels too high, so such a compound's gap is typically 0.6 to 1.1 eV too narrow, and can close."], "caution": "Some of these results are doubtful; see the notes after them.", "values": {"net_doping_per_cm3": [1e+18, 1e+19, 1e+20, 1e+21], "seebeck_coefficient_microvolt_per_K": {"300 K": [205, 308, 167, 56], "600 K": [33, 111, 241, 98], "900 K": [25, 44, 174, 131]}, "seebeck_coefficient_with_scattering_by_density_of_states_microvolt_per_K": {"300 K": [133, 203, 68, 42], "600 K": [-47, 4, 135, 69], "900 K": [-44, -33, 64, 88]}, "seebeck_coefficient_by_axis_microvolt_per_K": {"a": {"300 K": [208, 308, 167, 57], "600 K": [40, 118, 243, 99], "900 K": [32, 51, 179, 130]}, "c": {"300 K": [198, 308, 167, 53], "600 K": [21, 99, 237, 97], "900 K": [12, 31, 166, 131]}}, "conductivity_over_relaxation_time_1e18_per_ohm_m_s": {"300 K": [0.33, 1.6, 14, 120], "600 K": [4.3, 4.5, 14, 110], "900 K": [14, 14, 18, 110]}, "conductivity_over_relaxation_time_by_axis_1e18_per_ohm_m_s": {"a": {"300 K": [0.33, 1.6, 14, 120], "600 K": [4.3, 4.5, 14, 120], "900 K": [14, 14, 19, 110]}, "c": {"300 K": [0.33, 1.6, 14, 110], "600 K": [4.4, 4.6, 14, 110], "900 K": [14, 14, 18, 100]}}, "undoped_seebeck_coefficient_microvolt_per_K": {"300 K": 15, "600 K": 24, "900 K": 23}, "undoped_seebeck_coefficient_with_scattering_by_density_of_states_microvolt_per_K": {"300 K": -16, "600 K": -53, "900 K": -45}, "undoped_seebeck_coefficient_by_axis_microvolt_per_K": {"a": {"300 K": 19, "600 K": 31, "900 K": 29}, "c": {"300 K": 5, "600 K": 11, "900 K": 10}}, "undoped_conductivity_over_relaxation_time_1e18_per_ohm_m_s": {"300 K": 0.28, "600 K": 4.3, "900 K": 14}, "undoped_conductivity_over_relaxation_time_by_axis_1e18_per_ohm_m_s": {"a": {"300 K": 0.28, "600 K": 4.3, "900 K": 14}, "c": {"300 K": 0.29, "600 K": 4.4, "900 K": 14}}, "undoped_carriers_of_each_sign_per_cm3": {"300 K": 9.1e+17, "600 K": 1.6e+19, "900 K": 5.8e+19}, "fermi_level_below_the_valence_band_top_eV": {"300 K": [-0.07, -0.02, 0.07, 0.22], "600 K": [-0.09, -0.07, 0.02, 0.21], "900 K": [-0.1, -0.09, -0.03, 0.19]}, "conductivity_mass_in_electron_masses": {"300 K": [0.18, 0.18, 0.2, 0.23], "600 K": [0.21, 0.21, 0.21, 0.25], "900 K": [0.23, 0.23, 0.23, 0.26]}, "seebeck_mass_in_electron_masses": {"300 K": [1.1, 1.2, 1.5, 1.9], "600 K": [1.6, 1.6, 1.7, 1.8], "900 K": [1.7, 1.7, 1.7, 1.7]}, "highest_power_factor_over_relaxation_time_1e10_W_per_m_K2_s": {"300 K": 51, "600 K": 130, "900 K": 190}, "doping_at_that_power_factor_per_cm3": {"300 K": 4e+20, "600 K": 5e+20, "900 K": 8e+20}, "seebeck_coefficient_at_that_power_factor_microvolt_per_K": {"300 K": 102, "600 K": 144, "900 K": 149}, "gap_of_these_bands_eV": 0.15}, "structure": {"cell": {"a": 4.382, "c": 20.952}, "sites": [["Ag", "3a", 0, 0, 0], ["Bi", "3b", 0, 0, 0.5], ["Te", "6c", 0, 0, 0.2559]], "relaxed_in": "r²SCAN+rVV10", "starting_structure": "a calculated one from the Materials Project"}, "ground_state": {"method": "r²SCAN+rVV10", "program": "dft", "energy_above_hull_meV_per_atom": 13, "magnetic_order": "none"}, "notes_on_the_results": {"notes": ["The bands are r²SCAN's, corrected by a fit to HSE06's own levels at 54 k-points. Near the edges the fit misses a point that is left out of it by about 7 meV, on average.", "The bands have a gap of 0.15 eV, against an overlap of 0.03 eV in r²SCAN with spin–orbit coupling.", "Within 0.3 eV of their top, the valence bands have maxima at a point near k = (0.2, 0.2, 0) (6 valleys), at a point near k = (0.1, 0, 1.17) (6 valleys, 0.12 eV lower) and at the zone-boundary point k = (0, 0.5, 1) (3 valleys, 0.25 eV lower). Here k is in the reciprocal axes of the conventional cell. Valleys with a barrier of under 15 meV between them count as one.", "If the real crystal has a gap, even HSE06 may leave it too narrow or closed, since the structure was relaxed without one, which can move the bonds that set it.", "The undoped crystal's own electrons and holes change the coefficient by 10 μV/K or more up to 10¹⁸ per cm³ at 300 K, up to 10²⁰ at 600 K and up to 10²⁰ at 900 K, and the second set's often at heavier doping and lower temperature too. Those values hang on the gap, and on giving electrons and holes the same relaxation time.", "The undoped values hang on the gap, and the coefficient above all on the assumption that electrons and holes have the same relaxation time. At 300, 600 and 900 K the two sets disagree even in its sign, so the bands alone don't settle it.", "The remaining notes are on the crystal's structure and ground state.", "Learned potentials relaxed some other structures of this formula and put them higher, and DFT didn't calculate them, so one may still be lower."]}, "run_times": {"this_property": ["r²SCAN single point, 3 runs (4 atoms): from 5 s (108 k-points) to 11 s (2,048 k-points) on 4 vCPUs, summing to 22 s.", "r²SCAN single point with band energies, 3 runs (4 atoms, 392 k-points): from 5 s (bands at 39 k-points) to 26 s (bands at 213 k-points) on 4 vCPUs, summing to 37 s.", "r²SCAN+SOC single point with band energies, 11 runs (4 atoms, 500 k-points): from 9 s (bands at 24 k-points) to 19 s (bands at 129 k-points) on 16 vCPUs (AMD EPYC), summing to 2.4 min.", "Gaussian-process model of a hybrid's correction to the bands, 3 runs: 2 s each on 4 vCPUs (AMD EPYC), summing to 6 s.", "HSE06+SOC single point with band energies, 2 runs (4 atoms, 49 k-points, light settings): 49 s (bands at 20 k-points) and 66 s (bands at 26 k-points) on 16 vCPUs (AMD EPYC).", "BoltzTraP2, band interpolation and Boltzmann transport (4 atoms, 4 bands, 774 irreducible k-points): 31 s on 4 vCPUs (AMD EPYC).", "BoltzTraP2, band interpolation and search for valleys (4 atoms, 4 bands, 774 irreducible k-points): 32 s on 4 vCPUs (AMD EPYC).", "Together these used 78 vCPU-minutes."]}}